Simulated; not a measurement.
{"formula": "Y2SCl4", "space_group": "C2/c", "property": "relaxed structure and formation energy", "method": {"name": "r²SCAN", "program": "dft", "known_error": "On oxides and halides in our tests, it missed measured formation enthalpies by 0.07 eV per atom and volumes by 1% on average. Its competing phases and elements may have used any of our builds. Put on one zero, their energies agreed within 0.13 meV per atom in nine of ten, but about one magnetic run in fifty ended in another state."}, "notes": ["A learned potential took the relaxation's first steps, and DFT finished it. No distortion of lower symmetry was looked for, except any that an order of spins or orbitals brings, so the crystal may be unstable against one.", "The hull is built from a list of measured and predicted phases of these elements, in the same method. Most of those were relaxed by a learned potential and then loosely by DFT, which in a few left the potential's cell as it was.", "In our tests the cohesive energies of 22 transition metals missed by 0.4 eV per atom on average, and a compound carries its elements' errors in proportion.", "A label such as Cl1 counts that element's sites, in the structure's order.", "Our list of phases has no other structure of this formula, so none was compared.", "The gap of a halide in r²SCAN is typically 25 to 35% too narrow, by our tests."], "structure": {"cell": {"a": 15.289, "b": 6.304, "c": 6.85, "beta": 98.04}, "sites": [["Y", "8f", 0.1081, 0.2035, 0.0775], ["S", "4e", 0, 0.9375, 0.25], ["Cl", "8f", 0.0916, 0.4043, 0.4192], ["Cl", "8f", 0.2177, 0.0813, 0.8186]], "relaxed_in": "r²SCAN", "before_relaxation": {"source": "a calculated one from the Open Quantum Materials Database", "space_group": "C2/c", "cell": {"a": 15.173, "b": 6.338, "c": 6.873, "beta": 97.91}, "sites": [["Y", "8f", 0.1075, 0.2059, 0.0777], ["S", "4e", 0, 0.9365, 0.25], ["Cl", "8f", 0.0897, 0.3995, 0.4223], ["Cl", "8f", 0.2188, 0.0815, 0.8192]]}}, "values": {"formation_energy_eV_per_atom": -2.569, "energy_above_hull_meV_per_atom": 11, "cohesive_energy_eV_per_atom": 4.91, "band_gap_eV": 3.91, "gap_is_direct": false, "least_direct_gap_eV": 3.93, "density_g_per_cm3": 3.57, "volume_Å3_per_atom": 23.35, "magnetic_order": "none", "dimensions_of_bonding": 3, "is_polar": false, "nearest_neighbours_Å": {"Y–Cl": 2.7, "Y–S": 2.74}, "neighbours": {"Y": "6 Cl at 2.70 to 3.31 Å and 2 S at 2.74 Å", "S": "4 Y at 2.74 Å", "Cl1": "3 Y (2 at 2.70 and 1 at 3.31 Å, the nearest two 140° apart)", "Cl2": "3 Y (1 at 2.72, 1 at 2.83 and 1 at 2.99 Å)"}, "lowest_mixture_of_other_formulas": [{"formula": "YCl3", "space_group": "C2/m", "share_of_atoms": 0.571, "formation_energy_eV_per_atom": -2.627, "structure_is_from": "the Materials Project"}, {"formula": "YSCl", "space_group": "Pmmn", "share_of_atoms": 0.429, "formation_energy_eV_per_atom": -2.517, "structure_is_by_analogy": true}], "energy_above_that_mixture_meV_per_atom": 11}, "notes_on_the_results": {"notes": ["Through its 2 S and 6 Cl, Y shares a face with 1 Y, edges with 5 Y, and corners with 5 Y.", "The formation energy is relative to hcp Y (ferromagnetic in r²SCAN, unlike the real metal; the moments lower that metal by about 40 meV per Y atom), orthorhombic S₈ and Cl₂ molecules.", "The relaxed crystal is itself among the listed phases, one built by analogy.", "No moments survive from a start with parallel spins.", "The band gap is indirect, from the zone-boundary point k = (1, 0, 0) to a point near k = (0.8, 0, 0.2). At their nearest, the two edges' k-points lie 0.19 Å⁻¹ apart. The least direct gap lies at the zone-boundary point k = (1, 0, 0). Here k is in the reciprocal axes of the conventional cell."]}, "run_times": {"relaxation_and_ground_state": ["The learned potential PET-MAD, first guess at the structure, which DFT may not use (14 atoms): 14 s on 4 vCPUs (Intel Xeon).", "r²SCAN single point, 2 runs (14 atoms): 12 s (120 k-points) and 19 s (36 k-points, spin-polarised) on 4 vCPUs (Intel Xeon).", "r²SCAN relaxation (14 atoms, 36 k-points, 6 steps): 8 s on 16 vCPUs (Intel Xeon).", "r²SCAN single point with band energies, 2 runs (14 atoms, 36 k-points): 6 s (bands at 58 k-points) and 14 s (bands at 79 k-points) on 16 vCPUs (Intel Xeon).", "r²SCAN single point with band energies (14 atoms, 36 k-points, bands at 25 k-points): 11 s on 4 vCPUs (Intel Xeon).", "Together these used 11 vCPU-minutes."]}}